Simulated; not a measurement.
{"material": "BaSi₆ on 4H-SiC(000-1)", "family": "contacts to silicon carbide", "design": {"semiconductor": "4H-SiC", "face": "(000-1)", "contact": "BaSi6"}, "name": "BaSi₆ on 4H-SiC(000-1)", "semiconductor": "4H-SiC", "semiconductor_face": "(000-1)", "contact": "BaSi6", "contact_structure": "relaxed from COD 8103027", "contact_space_group": "Cmcm", "spin": "none, so any magnetic order is left out", "terminating_element": null, "segregated_element": null, "method": "Periodic cells of alternating semiconductor and contact, each with two interfaces and its own orientation of the contact, which takes the strain. The learned potential PET-MAD chose each cell's endings and arrangement. Our DFT code then relaxed all but the semiconductor's middle in r²SCAN (PAW, 480 eV). A barrier joins r²SCAN's Fermi level to the bulk's HSE06 band edges through the electrostatic potential in that middle, with spin–orbit coupling in the valence edge. It is the named face's, and the interface energy is the mean of that face's and the opposite one's. The interface energy is against the bulk semiconductor and the strained contact, whose strain energy is the learned potential's, at the chemical potentials given, which are in the middle of any range that is left free, and against the pure element for any added atoms. That with no reservoir has each cell at the potentials that favour it least, of those that the two crystals allow. A relaxation has settled once its forces are under 0.12 eV/Å and the next step promises under 0.03 eV, or once they are under 0.35 eV/Å and two steps have gained under 0.03 eV.", "check_against_measurements": {"summary": "This method failed its comparison with measurements on such contacts. Against 8 published barriers of cleanly laid or reacted contacts on bare 6H-SiC, it was 0.39 eV off (root mean square), and 0.18 eV too high on average. Seven more, on oxygen-covered 3C-SiC, were 0.71 eV too low. Over all 15, the difference between two contacts was 0.51 eV off, which is worse than the 0.41 eV of predicting none, and had the right sign in only 12 of 23 pairs that differ by 0.2 eV or more. Most compounds, and interface energies, are unchecked. The calculated gaps are 0.11 to 0.14 eV under the measured ones in Hara's thesis (Kyoto University). So these values are this method's, and aren't known to be a real contact's.", "properties": {}}, "notes": ["with one cell, the barrier is that of the arrangement found, and another search could give a different one", "on this polar face the barrier is rough, as the potential's slope in the semiconductor's middle is followed in a straight line to the face", "every interface is clean and at 0 K; the search lets the outer 3 to 4 Å of each crystal mix, which for a reactive metal can take up most or all of the contact, as that may be only 11 Å thick", "the search is short and can miss the lowest arrangement, and the barriers have no image lowering or band bending", "the k-mesh is shifted to leave out the zone's centre, so states at a band's very edge aren't sampled; a negative barrier means that the Fermi level lies in the band, and its size is rough", "VASP supplied the band edges' small steps from the k-mesh to the true extrema, and the spin–orbit shift", "the search could add or remove outer atoms, so the element that meets the contact needn't be the one that usually ends this face"], "electron_barrier_eV": 1.82, "hole_barrier_eV": 1.32, "hse06_band_gap_eV": 3.14, "interface_energy_J_per_m2": 1.0, "interface_energy_with_no_reservoir_J_per_m2": 1.08, "values_are": "means over the cells", "cells_without_a_result": 0, "barrier_standard_error_eV": 0.27, "barrier_standard_error_is": "from the 0.27 eV by which such a contact's cells usually scatter", "chemical_potentials_against_the_elements_eV": {"Si": -0.05, "C": -0.66, "Ba": -0.32}, "cells": [{"contact_face": "(001)", "contact_strains_percent": [0.2, -6.5], "area_angstrom2": 65.5, "formula": "C64Ba14Si136", "electron_barrier_eV": 1.82, "hole_barrier_eV": 1.32, "interface_energy_J_per_m2": 1.0, "rough_electron_barrier_at_the_opposite_face_eV": 1.23, "k_mesh": [6, 2, 1], "largest_force_eV_per_angstrom": 0.103, "relaxation_settled": true, "thickest_mixed_layer_angstrom": 0.4, "contact_atoms": 77, "contact_atoms_over_3.6_angstrom_from_the_semiconductors": 65, "structure_from_the_learned_potential": {"lattice_angstrom": [[4.614, 2.664, 0.0], [-6.152, 10.655, 0.0], [-2.884, -0.672, 48.185]], "species": ["Ba", "Ba", "Ba", "Si", "Si", "Si", "Ba", "Si", "Si", "Si", "Si", "Si", "Si", "Si", "Si", "Si", "Si", "Si", "Si", "Si", "Si", "Si", "C", "C", "C", "C", "C", "C", "C", "C", "Si", "Si", "Si", "Si", "Si", "Si", "Si", "Si", "C", "C", "C", "C", "C", "C", "C", "C", "Si", "Si", "Si", "Si", "Si", "Si", "Si", "Si", "C", "C", "C", "C", "C", "C", "C", "C", "Si", "Si", "Si", "Si", "Si", "Si", "Si", "Si", "C", "C", "C", "C", "C", "C", "C", "C", "Si", "Si", "Si", "Si", "Si", "Si", "Si", "Si", "C", "C", "C", "C", "C", "C", "C", "C", "Si", "Si", "Si", "Si", "Si", "Si", "Si", "Si", "C", "C", "C", "C", "C", "C", "C", "C", "Si", "Si", "Si", "Si", "Si", "Si", "Si", "Si", "C", "C", "C", "C", "C", "C", "C", "C", "Si", "Si", "Si", "Si", "Si", "Si", "Si", "Si", "C", "C", "C", "C", "C", "C", "C", "C", "Si", "Si", "Si", "Si", "Si", "Si", "Si", "Ba", "Si", "Ba", "Ba", "Ba", "Si", "Si", "Si", "Si", "Si", "Si", "Si", "Si", "Si", "Si", "Si", "Si", "Si", "Si", "Si", "Si", "Si", "Si", "Ba", "Ba", "Ba", "Si", "Si", "Si", "Si", "Si", "Si", "Si", "Si", "Si", "Si", "Si", "Si", "Si", "Si", "Si", "Si", "Si", "Si", "Ba", "Ba", "Ba", "Si", "Si", "Si", "Si", "Si", "Si", "Si", "Si", "Si", "Si", "Si", "Si", "Si", "Si", "Si", "Si", "Si", "Si"], "cartesian_positions_angstrom": [[4.105, 3.096, -16.812], [-3.092, 8.673, -16.006], [0.62, 6.228, -15.973], [-0.02, 8.99, -14.077], [-2.163, 11.752, -14.026], [-1.298, 4.187, -13.964], [0.945, 2.052, -13.987], [-2.75, 5.702, -12.87], [-4.847, 8.364, -12.86], [0.283, 5.397, -12.745], [-1.629, 7.919, -12.74], [-3.057, 9.959, -12.709], [2.6, 4.956, -12.654], [3.415, 2.704, -12.369], [-3.04, 5.359, -10.457], [0.023, 5.345, -10.416], [-0.035, 10.678, -10.431], [-3.087, 10.593, -10.414], [-1.521, 7.979, -10.393], [3.056, 5.328, -10.356], [1.632, 2.659, -10.376], [4.558, 2.682, -10.327], [0.033, 3.539, -9.834], [0.011, 8.898, -9.825], [-4.616, 11.522, -9.808], [1.544, 6.258, -9.771], [-1.573, 11.54, -9.778], [-1.512, 6.211, -9.764], [-3.087, 8.843, -9.763], [3.076, 3.589, -9.643], [0.006, 8.887, -7.9], [0.016, 3.552, -7.889], [1.539, 6.238, -7.878], [-1.53, 6.215, -7.877], [-3.082, 8.864, -7.874], [-4.614, 11.539, -7.873], [-1.551, 11.538, -7.871], [3.07, 3.566, -7.797], [-1.524, 4.438, -7.266], [-4.62, 9.762, -7.265], [-0.0, 7.118, -7.263], [-1.54, 9.762, -7.27], [-3.074, 7.095, -7.257], [1.526, 4.461, -7.243], [0.014, 1.784, -7.244], [3.068, 1.771, -7.244], [-3.078, 12.426, -5.345], [0.008, 1.781, -5.344], [-1.538, 9.766, -5.36], [-4.616, 9.766, -5.356], [0.0, 7.111, -5.359], [-3.077, 7.1, -5.356], [1.53, 4.449, -5.345], [-1.534, 4.44, -5.358], [-1.538, 11.541, -4.726], [1.538, 0.884, -4.72], [-0.002, 8.882, -4.725], [-3.077, 8.878, -4.73], [1.538, 6.223, -4.726], [-1.535, 6.216, -4.729], [3.075, 3.554, -4.728], [-0.001, 3.554, -4.719], [-1.538, 11.543, -2.832], [1.538, 0.888, -2.832], [0.0, 8.879, -2.832], [-3.076, 8.879, -2.832], [1.538, 6.215, -2.832], [-1.538, 6.215, -2.832], [3.076, 3.552, -2.832], [0.0, 3.552, -2.832], [0.0, 10.655, -2.209], [-3.076, 10.655, -2.209], [-3.076, 5.327, -2.209], [-1.538, 7.991, -2.209], [-1.538, 2.664, -2.209], [0.0, 5.327, -2.209], [0.0, 0.0, -2.209], [1.538, 2.664, -2.209], [0.0, 10.655, -0.315], [-3.076, 10.655, -0.315], [-3.076, 5.327, -0.315], [-1.538, 7.991, -0.315], [-1.538, 2.664, -0.315], [0.0, 5.327, -0.315], [0.0, 0.0, -0.315], [1.538, 2.664, -0.315], [-1.538, 11.543, 0.315], [1.538, 0.888, 0.315], [0.0, 8.879, 0.315], [-3.076, 8.879, 0.315], [1.538, 6.215, 0.315], [-1.538, 6.215, 0.315], [3.076, 3.552, 0.315], [0.0, 3.552, 0.315], [-1.538, 11.543, 2.203], [1.538, 0.888, 2.203], [0.0, 8.879, 2.203], [-3.076, 8.879, 2.203], [1.538, 6.215, 2.203], [-1.538, 6.215, 2.203], [3.076, 3.552, 2.203], [0.0, 3.552, 2.203], [-3.076, 12.431, 2.826], [0.0, 1.776, 2.826], [-1.538, 9.767, 2.826], [-4.614, 9.767, 2.826], [0.0, 7.103, 2.826], [-3.076, 7.103, 2.826], [1.538, 4.44, 2.826], [-1.538, 4.44, 2.826], [-3.075, 12.431, 4.739], [0.005, 1.764, 4.742], [-1.545, 9.778, 4.719], [-4.62, 9.78, 4.741], [-0.005, 7.1, 4.706], [-3.078, 7.11, 4.713], [1.543, 4.425, 4.718], [-1.533, 4.435, 4.713], [-1.539, 11.539, 5.364], [1.552, 0.898, 5.407], [-0.002, 8.877, 5.321], [-3.08, 8.882, 5.357], [1.536, 6.211, 5.315], [-1.544, 6.212, 5.346], [3.07, 3.55, 5.368], [0.0, 3.546, 5.36], [1.535, 6.203, 7.177], [-0.003, 8.875, 7.188], [-1.552, 6.206, 7.232], [-0.003, 3.545, 7.253], [-3.081, 8.883, 7.248], [-1.538, 11.58, 7.283], [3.108, 3.528, 7.288], [1.521, 0.879, 7.356], [-1.531, 7.978, 7.807], [-0.009, 5.338, 7.81], [1.519, 7.969, 7.817], [0.001, -0.003, 7.877], [3.057, 5.338, 7.847], [0.006, 10.628, 7.849], [-3.046, 10.632, 7.936], [1.526, 2.705, 7.956], [-1.432, 8.233, 9.646], [0.246, 5.351, 9.658], [1.305, 7.754, 9.669], [2.796, 5.346, 9.728], [-0.131, 10.431, 9.731], [-2.63, 10.373, 9.818], [1.51, 3.216, 9.84], [0.196, 0.13, 10.57], [-1.583, 6.236, 10.892], [-0.622, 3.798, 12.772], [0.353, 9.056, 12.827], [-3.305, 11.685, 13.116], [2.338, 4.051, 14.231], [-4.931, 9.351, 14.26], [-1.239, 6.739, 14.465], [-0.067, 0.717, 15.038], [-2.672, 8.682, 15.038], [1.011, 6.004, 15.056], [1.248, 2.56, 15.686], [-1.361, 10.512, 15.713], [-2.331, 5.184, 15.74], [-3.151, 11.841, 16.657], [0.433, 9.16, 16.612], [-0.543, 3.839, 16.656], [4.287, 2.985, 17.406], [-2.923, 8.313, 17.41], [0.729, 5.641, 17.43], [-4.251, 10.295, 18.035], [-0.666, 7.614, 17.991], [2.97, 4.956, 18.039], [1.33, 2.638, 19.275], [-1.248, 10.616, 19.255], [-2.278, 5.3, 19.253], [-4.248, 10.288, 20.522], [-0.654, 7.626, 20.496], [2.95, 4.958, 20.519], [4.285, 2.994, 21.149], [-2.888, 8.316, 21.124], [0.704, 5.654, 21.112], [-3.139, 11.832, 21.891], [0.451, 9.166, 21.873], [-0.564, 3.844, 21.88], [1.197, 2.486, 22.789], [-1.355, 10.485, 22.774], [-2.384, 5.145, 22.762], [-0.074, 0.672, 23.537], [-2.626, 8.664, 23.511], [0.959, 5.988, 23.501], [2.292, 4.035, 24.159], [-4.857, 9.367, 24.138], [-1.268, 6.691, 24.114], [-3.255, 11.708, 25.399], [0.329, 9.039, 25.36], [-0.717, 3.696, 25.4], [2.27, 4.034, 26.663], [-4.834, 9.374, 26.622], [-1.279, 6.684, 26.59], [-0.095, 0.682, 27.266], [-2.563, 8.68, 27.178], [0.936, 6.013, 27.285], [1.15, 2.496, 28.046], [-1.291, 10.468, 27.99], [-2.407, 5.171, 27.986], [-3.154, 11.723, 28.896], [0.475, 9.158, 28.998], [-0.691, 3.85, 29.035], [4.281, 2.899, 29.622], [-2.8, 8.312, 29.544], [0.618, 5.706, 29.669], [-4.17, 10.162, 30.31], [-0.603, 7.735, 30.47], [2.792, 5.079, 30.529]]}, "structure_relaxed_in_r2scan": {"lattice_angstrom": [[4.614, 2.664, 0.0], [-6.152, 10.655, 0.0], [-2.905, -0.668, 48.248]], "species": ["Ba", "Ba", "Ba", "Si", "Si", "Si", "Ba", "Si", "Si", "Si", "Si", "Si", "Si", "Si", "Si", "Si", "Si", "Si", "Si", "Si", "Si", "Si", "C", "C", "C", "C", "C", "C", "C", "C", "Si", "Si", "Si", "Si", "Si", "Si", "Si", "Si", "C", "C", "C", "C", "C", "C", "C", "C", "Si", "Si", "Si", "Si", "Si", "Si", "Si", "Si", "C", "C", "C", "C", "C", "C", "C", "C", "Si", "Si", "Si", "Si", "Si", "Si", "Si", "Si", "C", "C", "C", "C", "C", "C", "C", "C", "Si", "Si", "Si", "Si", "Si", "Si", "Si", "Si", "C", "C", "C", "C", "C", "C", "C", "C", "Si", "Si", "Si", "Si", "Si", "Si", "Si", "Si", "C", "C", "C", "C", "C", "C", "C", "C", "Si", "Si", "Si", "Si", "Si", "Si", "Si", "Si", "C", "C", "C", "C", "C", "C", "C", "C", "Si", "Si", "Si", "Si", "Si", "Si", "Si", "Si", "C", "C", "C", "C", "C", "C", "C", "C", "Si", "Si", "Si", "Si", "Si", "Si", "Si", "Ba", "Si", "Ba", "Ba", "Ba", "Si", "Si", "Si", "Si", "Si", "Si", "Si", "Si", "Si", "Si", "Si", "Si", "Si", "Si", "Si", "Si", "Si", "Si", "Ba", "Ba", "Ba", "Si", "Si", "Si", "Si", "Si", "Si", "Si", "Si", "Si", "Si", "Si", "Si", "Si", "Si", "Si", "Si", "Si", "Si", "Ba", "Ba", "Ba", "Si", "Si", "Si", "Si", "Si", "Si", "Si", "Si", "Si", "Si", "Si", "Si", "Si", "Si", "Si", "Si", "Si", "Si"], "cartesian_positions_angstrom": [[4.158, 3.084, -16.786], [-3.069, 8.572, -15.989], [0.664, 6.194, -16.035], [-0.07, 8.957, -14.077], [-2.233, 11.751, -13.994], [-1.313, 4.257, -13.954], [0.905, 2.172, -13.965], [-2.79, 5.749, -12.864], [-4.887, 8.375, -12.885], [0.291, 5.491, -12.762], [-1.695, 7.959, -12.722], [-3.136, 9.957, -12.713], [2.585, 4.986, -12.683], [3.356, 2.716, -12.333], [-3.048, 5.359, -10.454], [0.025, 5.348, -10.434], [-0.035, 10.674, -10.439], [-3.09, 10.586, -10.412], [-1.522, 7.979, -10.388], [3.056, 5.32, -10.368], [1.649, 2.655, -10.378], [4.56, 2.681, -10.322], [0.042, 3.536, -9.851], [0.009, 8.897, -9.809], [-4.612, 11.522, -9.797], [1.545, 6.251, -9.765], [-1.573, 11.537, -9.773], [-1.515, 6.209, -9.762], [-3.088, 8.839, -9.749], [3.082, 3.591, -9.628], [0.006, 8.885, -7.897], [0.017, 3.547, -7.899], [1.539, 6.234, -7.879], [-1.528, 6.212, -7.88], [-3.083, 8.86, -7.872], [-4.615, 11.536, -7.871], [-1.552, 11.534, -7.872], [3.073, 3.568, -7.795], [-1.522, 4.434, -7.264], [-4.621, 9.759, -7.256], [0.001, 7.114, -7.257], [-1.541, 9.76, -7.262], [-3.073, 7.092, -7.249], [1.526, 4.457, -7.239], [0.016, 1.784, -7.235], [3.069, 1.77, -7.237], [-3.078, 12.424, -5.344], [0.009, 1.781, -5.343], [-1.537, 9.763, -5.358], [-4.616, 9.764, -5.354], [0.0, 7.108, -5.358], [-3.076, 7.098, -5.355], [1.529, 4.447, -5.346], [-1.532, 4.438, -5.359], [-1.538, 11.539, -4.724], [1.538, 0.883, -4.718], [-0.001, 8.88, -4.723], [-3.076, 8.877, -4.728], [1.539, 6.221, -4.725], [-1.535, 6.214, -4.727], [3.075, 3.554, -4.727], [0.0, 3.553, -4.717], [-1.538, 11.543, -2.832], [1.538, 0.888, -2.832], [0.0, 8.879, -2.832], [-3.076, 8.879, -2.832], [1.538, 6.215, -2.832], [-1.538, 6.215, -2.832], [3.076, 3.552, -2.832], [0.0, 3.552, -2.832], [0.0, 10.655, -2.209], [-3.076, 10.655, -2.209], [-3.076, 5.327, -2.209], [-1.538, 7.991, -2.209], [-1.538, 2.664, -2.209], [0.0, 5.327, -2.209], [0.0, 0.0, -2.209], [1.538, 2.664, -2.209], [0.0, 10.655, -0.315], [-3.076, 10.655, -0.315], [-3.076, 5.327, -0.315], [-1.538, 7.991, -0.315], [-1.538, 2.664, -0.315], [0.0, 5.327, -0.315], [0.0, 0.0, -0.315], [1.538, 2.664, -0.315], [-1.538, 11.543, 0.315], [1.538, 0.888, 0.315], [0.0, 8.879, 0.315], [-3.076, 8.879, 0.315], [1.538, 6.215, 0.315], [-1.538, 6.215, 0.315], [3.076, 3.552, 0.315], [0.0, 3.552, 0.315], [-1.538, 11.543, 2.203], [1.538, 0.888, 2.203], [0.0, 8.879, 2.203], [-3.076, 8.879, 2.203], [1.538, 6.215, 2.203], [-1.538, 6.215, 2.203], [3.076, 3.552, 2.203], [0.0, 3.552, 2.203], [-3.076, 12.431, 2.826], [0.0, 1.776, 2.826], [-1.538, 9.767, 2.826], [-4.614, 9.767, 2.826], [0.0, 7.103, 2.826], [-3.076, 7.103, 2.826], [1.538, 4.44, 2.826], [-1.538, 4.44, 2.826], [-3.077, 12.428, 4.736], [0.002, 1.766, 4.737], [-1.544, 9.772, 4.728], [-4.624, 9.78, 4.744], [-0.006, 7.102, 4.706], [-3.08, 7.106, 4.718], [1.545, 4.425, 4.709], [-1.532, 4.442, 4.708], [-1.541, 11.536, 5.364], [1.546, 0.905, 5.402], [0.002, 8.871, 5.34], [-3.085, 8.878, 5.36], [1.538, 6.211, 5.293], [-1.543, 6.218, 5.346], [3.068, 3.547, 5.358], [0.002, 3.553, 5.341], [1.552, 6.204, 7.142], [0.008, 8.861, 7.221], [-1.544, 6.216, 7.236], [0.001, 3.558, 7.224], [-3.097, 8.88, 7.252], [-1.549, 11.57, 7.279], [3.103, 3.526, 7.272], [1.505, 0.891, 7.35], [-1.54, 7.989, 7.833], [0.008, 5.35, 7.792], [1.549, 7.947, 7.829], [-0.01, -0.008, 7.87], [3.072, 5.336, 7.803], [-0.01, 10.616, 7.865], [-3.075, 10.639, 7.919], [1.515, 2.727, 7.963], [-1.52, 8.303, 9.679], [0.239, 5.418, 9.647], [1.626, 7.52, 9.677], [2.926, 5.413, 9.684], [-0.249, 10.428, 9.75], [-2.737, 10.43, 9.816], [1.449, 3.258, 9.862], [0.172, 0.172, 10.554], [-1.536, 6.28, 10.907], [-0.568, 3.827, 12.79], [0.376, 9.001, 12.767], [-3.295, 11.662, 13.109], [2.353, 4.069, 14.294], [-4.924, 9.343, 14.29], [-1.22, 6.767, 14.488], [-0.065, 0.686, 15.096], [-2.684, 8.664, 15.083], [1.0, 5.981, 15.124], [1.249, 2.549, 15.703], [-1.358, 10.497, 15.718], [-2.33, 5.18, 15.722], [-3.132, 11.845, 16.67], [0.448, 9.159, 16.62], [-0.548, 3.848, 16.667], [4.294, 2.989, 17.441], [-2.918, 8.312, 17.43], [0.713, 5.639, 17.47], [-4.233, 10.291, 18.048], [-0.654, 7.618, 18.004], [2.966, 4.959, 18.048], [1.354, 2.65, 19.289], [-1.224, 10.635, 19.274], [-2.253, 5.314, 19.266], [-4.239, 10.283, 20.558], [-0.651, 7.622, 20.528], [2.954, 4.952, 20.55], [4.293, 3.003, 21.185], [-2.882, 8.326, 21.164], [0.702, 5.66, 21.137], [-3.133, 11.834, 21.914], [0.456, 9.168, 21.894], [-0.564, 3.845, 21.9], [1.208, 2.494, 22.809], [-1.346, 10.486, 22.8], [-2.376, 5.155, 22.79], [-0.068, 0.675, 23.544], [-2.623, 8.667, 23.529], [0.961, 5.992, 23.501], [2.298, 4.049, 24.167], [-4.858, 9.374, 24.159], [-1.265, 6.704, 24.146], [-3.256, 11.686, 25.44], [0.334, 9.015, 25.422], [-0.712, 3.682, 25.443], [2.28, 4.044, 26.7], [-4.843, 9.38, 26.668], [-1.271, 6.697, 26.657], [-0.083, 0.686, 27.256], [-2.572, 8.694, 27.211], [0.952, 6.015, 27.32], [1.166, 2.482, 28.06], [-1.316, 10.481, 28.037], [-2.398, 5.17, 28.048], [-3.167, 11.745, 28.953], [0.47, 9.182, 29.029], [-0.648, 3.848, 29.057], [4.276, 2.953, 29.59], [-2.8, 8.345, 29.566], [0.652, 5.716, 29.68], [-4.207, 10.185, 30.348], [-0.601, 7.734, 30.48], [2.847, 5.021, 30.5]]}}], "notes_on_the_results": {"notes": ["the search could add or remove atoms at the chemical potentials given, as if from a reservoir, and the interface energy includes what that gained; had the two crystals been their only source, with pure elements left over, the same cells would give 1.08 J/m², or less if those elements reacted in turn"]}, "run_times": ["structure search with the learned potential PET-MAD (214 atoms): 1,682 s on 16 vCPUs (AMD EPYC).", "r²SCAN relaxation in our DFT code (214 atoms): 745 s on 16 vCPUs (Intel Xeon).", "r²SCAN single point in our DFT code (214 atoms): 907 s on 16 vCPUs (Intel Xeon)."]}